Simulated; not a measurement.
{"formula": "TlCaGaO4", "space_group": "Cmcm", "property": "band gap", "method": {"name": "HSE06, without phonons or spin–orbit coupling, but for the values that name the coupling", "program": "dft", "known_error": "In our tests on 31 oxides and halides of Zn, Cd, Ga, In, Ge, Sn or Sb, HSE06's gap was nearly always narrower than the measured one, by 0.55 eV on average."}, "notes": ["The change that spin–orbit coupling makes to the gap is from HSE06 made self-consistent with it."], "structure": {"cell": {"a": 6.083, "b": 9.683, "c": 6.717}, "sites": [["Tl", "4c", 0, 0.3331, 0.25], ["Ca", "4a", 0, 0, 0], ["Ga", "4c", 0, 0.6423, 0.25], ["O", "8f", 0, 0.2403, 0.5343], ["O", "8g", 0.2314, 0.5164, 0.25]], "relaxed_in": "r²SCAN", "starting_structure": "a calculated one from the Alexandria database"}, "values": {"band_gap_eV": 2.21, "gap_type": "direct", "valence_top_at": "Γ", "conduction_bottom_at": "Γ", "least_direct_gap_eV": 2.21, "band_gap_with_spin_orbit_eV": 2.24, "least_direct_gap_with_spin_orbit_eV": 2.24}, "ground_state": {"method": "r²SCAN", "program": "dft", "energy_above_hull_meV_per_atom": 42, "band_gap_eV": 1.12, "band_gap_with_spin_orbit_eV": 1.14, "magnetic_order": "none"}, "run_times": {"this_property": ["HSE06 single point with band energies (14 atoms, 90 k-points, bands at 4 k-points): 37 s on 16 vCPUs (Intel Xeon).", "HSE06 single point (14 atoms, 3×3×3 k-mesh): 6 s on 16 vCPUs (AMD EPYC).", "HSE06+SOC single point (14 atoms, 3×3×3 k-mesh): 56 s on 16 vCPUs (Intel Xeon).", "Together these used 26 vCPU-minutes."]}}